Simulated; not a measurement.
{"formula": "CeZn2Al2", "space_group": "I4/mmm", "property": "altermagnetism and spin splitting", "method": {"name": "r²SCAN", "program": "dft", "known_error": "Its classing of a given order agreed with a second analysis for all 137 antiferromagnets in our tests, so it is as sure as the calculated order and structure."}, "notes": ["These values belong to the calculated collinear order, which may well not be the real one, and another order would have others.", "In the calculated order, spins are opposed in half of the Ce–Ce pairs at 4.19 Å and in half at 5.93 Å. The real crystal's pattern can be another.", "The remaining notes are on the crystal's structure and ground state.", "r²SCAN leaves the 4f electron of trivalent Ce at the Fermi level, which can make an insulator a metal. A partly filled 4f shell has several states in r²SCAN, and a calculation can end in one that is up to 0.1 eV per atom above the lowest.", "r²SCAN can give a metal moments that are too large, or that the real one lacks, and can choose the wrong order."], "caution": "The crystal's structure or ground state is in some doubt; see the notes after the results.", "values": {"is_altermagnet": false, "largest_spin_moment_within_a_sphere_μB": 0.95}, "structure": {"cell": {"a": 4.19, "c": 10.942}, "sites": [["Ce", "2a", 0, 0, 0], ["Zn", "4e", 0, 0, 0.3882], ["Al", "4d", 0, 0.5, 0.25]], "relaxed_in": "r²SCAN", "starting_structure": "a calculated one from the Materials Project"}, "ground_state": {"method": "r²SCAN", "program": "dft", "energy_above_hull_meV_per_atom": 0, "magnetic_order": "antiferromagnetic", "kind_of_order_is_decided_in_this_method": false}, "notes_on_the_results": {"notes": ["It isn't an altermagnet, since a translation takes one spin's atoms to the other's, which makes the two spins' bands the same at every k-point. None of the orders that were searched is one.", "The remaining notes are on the crystal's structure and ground state.", "The magnetic order is undecided, since the lowest states are too close to rank with confidence."]}}